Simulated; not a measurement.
{"title": "Sb (second layer) + Si (top layer) → Sb (top layer) + Si (second layer), on Si(001)-2×1, strained by +3.0% in its plane", "sort": "direct exchange between the top two layers", "process": "epitaxy on Si from the vapour, or its doping, pretreatment or contamination", "equation": "Sb (second layer) + Si (top layer) → Sb (top layer) + Si (second layer)", "surface": "Si(001)-2×1, strained by +3.0% in its plane: rows of dimers, eight to a cell. It is clean.", "series": [{"series": "direct exchange between the top two layers, as the dopant changes (crystal: Si; face: (001)-2×1; cover: none; strain: strained by +3.0% in its plane)", "what_changes": "the dopant", "here": "Sb"}, {"series": "direct exchange between the top two layers, as the strain changes (dopant: Sb; crystal: Si; face: (001)-2×1; cover: none)", "what_changes": "the strain", "here": "strained by +3.0% in its plane"}], "method": {"slab": "The slab has 7 atomic layers, and was built, before its strain, at the bulk's r²SCAN+rVV10 lattice constants. Its lowest two layers are held, as is the underside's ending of H. The top's reconstruction and cover were chosen, and weren't tested against others. For this record DFT relaxed all but the 64 held atoms of the slab's 144 (Si₁₁₁SbH₃₂), in a periodic cell of 15.84 by 15.84 Å at 90° (2.51 nm²) that is 22.5 Å high.", "dft": "Plane-wave PAW DFT in our DFT code, with a cutoff of 510 eV (around which the plane waves fade out), the single k-point (0.25, 0.25), Gaussian smearing of 0.02 eV and a dipole correction. Structures were converged on r²SCAN+rVV10's own forces, to 0.03 eV/Å unless a doubt says otherwise, by our optimiser, in which a learned potential only chooses the next point. Each energy is then a single point with a search for lower electronic states, magnetic ones included. The values in HSE06-D3(BJ), rev-vdW-DF2 and RPBE are such single points on r²SCAN+rVV10's structures, and not those methods' own minima or saddles. RPBE has no dispersion term, so can put a state that dispersion binds, as it does a large adsorbed molecule, far too high.", "search": "Paths were searched with the potential PET-MAD (PET-MAD-S 1.6, learned from r²SCAN without spin), with D3(BJ) added. It relaxed 32 chains of images to 2 given ends, and found 32 paths, repeats included. 3 of the lowest paths were then tried in DFT. The record gives one that runs downhill from the gas if there is one, and otherwise the lowest, preferring those without side reactions. Each saddle has a negative curvature in DFT, and was followed down on both sides. A lower path, or another reaction altogether, may exist.", "zero_point_terms": "They are harmonic, from the vibrations of 7 atoms at and around the reacting bonds, with all the others held. Each is for r²SCAN+rVV10's own states, and needn't suit a method whose value is between others. ", "warnings": "The optimiser's points go through the program's interface for dynamics, which can warn of a trajectory's energy whenever the search jumps to an unrelated structure. A real change of electronic state at a given structure shows against its single point, and is then listed as a doubt."}, "known_errors": ["This sort of step hasn't been checked against measurements. Where 17 of our saddles' energies from the gas were set against experiments, mostly for small molecules on silicon and metals, r²SCAN+rVV10 was off by 0.38 eV on average (70% of their mean size), and too low in 16. On the same structures the error was 0.30 eV (55%) in rev-vdW-DF2, 0.28 eV (51%) in RPBE.", "In 94 random steps of this kind, a second search with two to four times the tries found a path more than 0.1 eV lower, or one with no barrier, in 6, where barriers averaged 1.0 eV. Six slower ones hadn't ended, and neither search can find a mechanism that wasn't among its routes.", "On our structures, mostly of non-metals, VASP's single points repeated 133 of r²SCAN+rVV10's barriers to 0.008 eV on average (1% of their mean size), and 159 reaction energies to 0.012 eV (1%). A finer k-mesh moved such values by under 0.01 eV on average (under 1%), and by 0.17 eV at most.", "Energies are electronic ones, extrapolated to no smearing, with no zero-point, thermal or entropy terms and no spin–orbit coupling. They hold for this slab and coverage, and the slab's size wasn't varied for this case."], "doubts": ["Some of these results are doubtful; see the notes after them."], "reacting_bonds": {"site_and_mechanism": "the two bonded atoms swap places directly, with no adatom or vacancy to help"}, "outcome": "5 saddles were found on the path.", "values": [{"quantity": "barrier", "definition": "The energy of saddle 4 less that of the surface before the step. It's the path's largest rise from a minimum to a later saddle.", "eV": {"r²SCAN+rVV10": 0.77, "HSE06-D3(BJ)": 0.95, "rev-vdW-DF2": 0.81, "RPBE": 0.8}, "agreement": "The slab's 3 methods with dispersion span 0.18 eV, or 23% of r²SCAN+rVV10's value.", "zero_point_term_to_add_eV": {"r²SCAN+rVV10": -0.01}}, {"quantity": "reverse barrier", "definition": "The energy of saddle 4 less that of the path's end. It's the largest such rise on the way back from the path's end.", "eV": {"r²SCAN+rVV10": 1.81, "HSE06-D3(BJ)": 1.85, "rev-vdW-DF2": 1.61, "RPBE": 1.6}, "agreement": "The slab's 3 methods with dispersion span 0.24 eV, or 13% of r²SCAN+rVV10's value.", "zero_point_term_to_add_eV": {"r²SCAN+rVV10": -0.03}}, {"quantity": "reaction energy", "definition": "The energy of the path's end less that of the surface before the step. It's negative where the step releases energy. The product is the minimum in which this path ends, and may not be the lowest.", "eV": {"r²SCAN+rVV10": -1.04, "HSE06-D3(BJ)": -0.9, "rev-vdW-DF2": -0.8, "RPBE": -0.81}, "agreement": "The slab's 3 methods with dispersion agree on the sign, and span 0.24 eV, or 23% of r²SCAN+rVV10's value. RPBE, without dispersion, has the same sign as r²SCAN+rVV10.", "zero_point_term_to_add_eV": {"r²SCAN+rVV10": 0.02}}], "rate_constants": {"about": "log₁₀ of rates in s⁻¹ over one saddle at one site, by harmonic transition-state theory. Each takes its method's energies, and r²SCAN+rVV10's quantum vibrations of the atoms that the zero-point terms cover, with those under 50 cm⁻¹ raised to that. The spread is that of the methods with dispersion. It isn't the whole error, since tunnelling, other paths, anharmonic motion and the other atoms' entropy are left out. None is given where a barrier is too low for the theory, or from a molecule that the method binds by under 3kT. They haven't been checked against measurements, and aren't rates of growth or etching.", "tables": [{"of": "From the surface before the step over saddle 4. ", "rates": [{"celsius": 400, "log10_per_second": {"r²SCAN+rVV10": 7.2, "HSE06-D3(BJ)": 5.9, "rev-vdW-DF2": 7.0, "RPBE": 7.0}, "spread_in_decades": 1.3}, {"celsius": 600, "log10_per_second": {"r²SCAN+rVV10": 8.6, "HSE06-D3(BJ)": 7.5, "rev-vdW-DF2": 8.4, "RPBE": 8.4}, "spread_in_decades": 1.1}, {"celsius": 800, "log10_per_second": {"r²SCAN+rVV10": 9.4, "HSE06-D3(BJ)": 8.6, "rev-vdW-DF2": 9.2, "RPBE": 9.3}, "spread_in_decades": 0.8}, {"celsius": 1000, "log10_per_second": {"r²SCAN+rVV10": 10.0, "HSE06-D3(BJ)": 9.3, "rev-vdW-DF2": 9.8, "RPBE": 9.9}, "spread_in_decades": 0.7}]}, {"of": "Backwards from the path's end over saddle 4. ", "rates": [{"celsius": 400, "log10_per_second": {"r²SCAN+rVV10": -0.2, "HSE06-D3(BJ)": -0.5, "rev-vdW-DF2": 1.4, "RPBE": 1.4}, "spread_in_decades": 1.9}, {"celsius": 600, "log10_per_second": {"r²SCAN+rVV10": 2.9, "HSE06-D3(BJ)": 2.7, "rev-vdW-DF2": 4.1, "RPBE": 4.1}, "spread_in_decades": 1.4}, {"celsius": 800, "log10_per_second": {"r²SCAN+rVV10": 4.9, "HSE06-D3(BJ)": 4.7, "rev-vdW-DF2": 5.8, "RPBE": 5.9}, "spread_in_decades": 1.1}, {"celsius": 1000, "log10_per_second": {"r²SCAN+rVV10": 6.2, "HSE06-D3(BJ)": 6.1, "rev-vdW-DF2": 7.0, "RPBE": 7.0}, "spread_in_decades": 0.9}]}]}, "notes": ["Where two minima follow each other on the path, the saddle between them wasn't located. They can differ in conformation or in bonding.", "HSE06-D3(BJ)'s values are less sure, since the program warned of the surface before the step, saddle 1, saddle 2, saddle 3, saddle 4, saddle 5 and the path's end (dispersion reference change, gap may close).", "rev-vdW-DF2's values are less sure, since the program warned of saddle 3 (changed order)."], "states": {"about": "All of these are r²SCAN+rVV10's, unless a key names another method. An atom's number is its place in the cell, and a bonded neighbour is any atom within about 1.3 times the sum of the covalent radii, which at a saddle can be a mere contact. Energies count from the surface before the step, with any arriving gas far away. An imaginary wavenumber is from DFT's curvature along a direction that the optimiser's model gave, so its size is a lower limit. Bader's charges are left out where their basins were doubtful, and on a slab with covalent bonds between like atoms, where their signs can mislead. Löwdin's are on another scale, and are too positive by the electrons that their orbitals miss, as their mean shows. Atoms' moments are Hirshfeld's. A slab's gap and edges are those of the whole thin slab at its k-points, surface states and underside included, so they aren't the material's own. Those points omit Γ, so they can overstate even the slab's gap, and serve only to compare states. The dipole is the whole cell's, and is positive where its positive end is on top.", "in_order": [{"state": "the surface before the step", "is": "a minimum", "energy_eV": 0.0, "bonded_neighbours_Å": {"Sb23": "Si11 2.58, Si39 2.61, Si38 2.64, Si7 2.67", "Si11": "Si12 2.32, Si27 2.32, Sb23 2.58"}, "loewdin_charges_e": {"Sb23": 0.3, "Si11": 0.15, "mean of all atoms": 0.04}, "moments_muB": {"cell": 1.0, "Si13": 0.43, "Si14": -0.32, "Si8": 0.22, "Si11": 0.14}, "gap_eV": {"r²SCAN+rVV10": 0.33, "HSE06-D3(BJ)": 0.45}, "band_edges_from_the_vacuum_eV": {"r²SCAN+rVV10": {"highest_filled": -5.07, "lowest_empty": -4.74}, "HSE06-D3(BJ)": {"highest_filled": -5.05, "lowest_empty": -4.6}}, "dipole_e_Å": -0.34}, {"state": "the path's start", "is": "a minimum", "energy_eV": 0.0}, {"state": "intermediate 1", "is": "a minimum", "energy_eV": 0.34, "other_bonds_since_the_reactants": "Si7–Si35 formed"}, {"state": "saddle 1", "is": "a saddle", "energy_eV": 0.73, "imaginary_wavenumber_per_cm": 99, "bonded_neighbours_Å": {"Sb23": "Si7 2.56, Si11 2.59, Si38 2.64, Si39 3.15", "Si11": "Si27 2.31, Si12 2.31, Si43 2.80, Sb23 2.59"}, "loewdin_charges_e": {"Sb23": 0.2, "Si11": 0.15, "mean of all atoms": 0.04}, "moments_muB": {"cell": 1.0, "Si13": 0.43, "Si14": -0.32, "Si16": 0.15, "Si7": 0.13}, "gap_eV": {"r²SCAN+rVV10": 0.17, "HSE06-D3(BJ)": 0.3}, "dipole_e_Å": -0.32, "other_bonds_since_the_reactants": "Si7–Si39 formed"}, {"state": "intermediate 2", "is": "a minimum", "energy_eV": 0.08, "other_bonds_since_the_reactants": "Si7–Si39 formed, and Sb23–Si39 parted"}, {"state": "intermediate 3", "is": "a minimum", "energy_eV": 0.27, "other_bonds_since_the_reactants": "Si7–Si39, Si8–Si39, Si11–Si39, Si11–Si59 and Si15–Si43 formed, and Sb23–Si39 and Si39–Si59 parted"}, {"state": "saddle 2", "is": "a saddle", "energy_eV": 0.41, "imaginary_wavenumber_per_cm": 65, "bonded_neighbours_Å": {"Sb23": "Si11 2.54, Si38 2.70, Si27 2.81", "Si11": "Si39 2.31, Si59 2.35, Si12 2.37, Si24 2.70, Sb23 2.54"}, "loewdin_charges_e": {"Sb23": 0.24, "Si11": 0.11, "mean of all atoms": 0.04}, "moments_muB": {"cell": 1.0, "Si13": -0.43, "Si14": 0.34, "Si16": 0.22, "Si15": 0.2}, "gap_eV": {"r²SCAN+rVV10": 0.32, "HSE06-D3(BJ)": 0.58}, "dipole_e_Å": -0.26, "other_bonds_since_the_reactants": "Si7–Si39, Si8–Si39, Si11–Si24, Si11–Si39, Si11–Si59 and Sb23–Si27 formed, and Si7–Sb23, Si11–Si27, Sb23–Si39 and Si39–Si59 parted"}, {"state": "intermediate 4", "is": "a minimum", "energy_eV": 0.39, "other_bonds_since_the_reactants": "Si7–Si39, Si8–Si39, Si11–Si24, Si11–Si39, Si11–Si59 and Sb23–Si27 formed, and Si7–Sb23, Si11–Si27, Sb23–Si39 and Si39–Si59 parted"}, {"state": "saddle 3", "is": "a saddle", "energy_eV": 0.66, "imaginary_wavenumber_per_cm": 55, "bonded_neighbours_Å": {"Sb23": "Si11 2.56, Si27 2.67, Si38 3.07, Si12 3.14", "Si11": "Si39 2.29, Si59 2.30, Si12 2.43, Si24 2.56, Sb23 2.56"}, "loewdin_charges_e": {"Sb23": 0.24, "Si11": 0.1, "mean of all atoms": 0.04}, "moments_muB": {"cell": 1.0, "Si13": 0.43, "Si14": -0.33, "Si38": 0.17, "Si12": 0.16}, "gap_eV": {"r²SCAN+rVV10": 0.22, "HSE06-D3(BJ)": 0.38}, "dipole_e_Å": -0.32, "other_bonds_since_the_reactants": "Si7–Si39, Si8–Si39, Si11–Si24, Si11–Si39, Si11–Si59, Si12–Sb23 and Sb23–Si27 formed, and Si7–Sb23, Si11–Si27, Sb23–Si39 and Si39–Si59 parted"}, {"state": "intermediate 5", "is": "a minimum", "energy_eV": 0.35, "other_bonds_since_the_reactants": "Si7–Si39, Si8–Si39, Si11–Si24, Si11–Si39, Si11–Si59, Si12–Sb23 and Sb23–Si27 formed, and Si7–Sb23, Si11–Si27, Sb23–Si38, Sb23–Si39 and Si39–Si59 parted"}, {"state": "saddle 4", "is": "a saddle", "energy_eV": 0.77, "imaginary_wavenumber_per_cm": 191, "bonded_neighbours_Å": {"Sb23": "Si11 2.55, Si12 2.58, Si27 2.65", "Si11": "Si39 2.28, Si59 2.35, Si12 2.64, Sb23 2.55"}, "loewdin_charges_e": {"Sb23": 0.25, "Si11": 0.06, "mean of all atoms": 0.04}, "moments_muB": {"cell": 1.0, "Si13": -0.43, "Si38": 0.35, "Si14": 0.34, "Si12": 0.17}, "gap_eV": {"r²SCAN+rVV10": 0.37, "HSE06-D3(BJ)": 0.62}, "dipole_e_Å": -0.22, "other_bonds_since_the_reactants": "Si7–Si39, Si8–Si39, Si11–Si39, Si11–Si59, Si12–Sb23 and Sb23–Si27 formed, and Si7–Sb23, Si11–Si27, Sb23–Si38, Sb23–Si39 and Si39–Si59 parted"}, {"state": "intermediate 6", "is": "a minimum", "energy_eV": 0.15, "other_bonds_since_the_reactants": "Si7–Si39, Si8–Si39, Si11–Si38, Si11–Si39, Si11–Si59, Si12–Sb23 and Sb23–Si27 formed, and Si7–Sb23, Si11–Si12, Si11–Si27, Sb23–Si38, Sb23–Si39 and Si39–Si59 parted"}, {"state": "saddle 5", "is": "a saddle", "energy_eV": 0.22, "imaginary_wavenumber_per_cm": 108, "bonded_neighbours_Å": {"Sb23": "Si11 2.58, Si12 2.63, Si27 2.64", "Si11": "Si39 2.35, Si38 2.45, Si7 2.60, Si59 2.88, Sb23 2.58"}, "loewdin_charges_e": {"Sb23": 0.17, "Si11": 0.08, "mean of all atoms": 0.04}, "moments_muB": {"cell": -1.0, "Si12": -0.54, "Si13": 0.43, "Si14": -0.33}, "gap_eV": {"r²SCAN+rVV10": 0.33, "HSE06-D3(BJ)": 0.57}, "dipole_e_Å": -0.23, "other_bonds_since_the_reactants": "Si7–Si11, Si7–Si39, Si8–Si39, Si11–Si38, Si11–Si39, Si11–Si59, Si12–Sb23 and Sb23–Si27 formed, and Si7–Sb23, Si11–Si12, Si11–Si27, Sb23–Si38, Sb23–Si39 and Si39–Si59 parted"}, {"state": "the path's end", "is": "a minimum", "energy_eV": -1.04, "bonded_neighbours_Å": {"Sb23": "Si11 2.63, Si27 2.64, Si12 2.65", "Si11": "Si7 2.35, Si39 2.37, Si38 2.41, Sb23 2.63"}, "loewdin_charges_e": {"Sb23": 0.13, "Si11": 0.03, "mean of all atoms": 0.04}, "moments_muB": {"cell": -1.0, "Si12": -0.56, "Si13": 0.43, "Si7": -0.42, "Si8": 0.37}, "gap_eV": {"r²SCAN+rVV10": 0.41, "HSE06-D3(BJ)": 0.65}, "dipole_e_Å": -0.21, "other_bonds_since_the_reactants": "Si7–Si11, Si11–Si38, Si11–Si39, Si12–Sb23 and Sb23–Si27 formed, and Si7–Sb23, Si11–Si12, Si11–Si27, Sb23–Si38 and Sb23–Si39 parted"}]}, "structures": {"about": "Positions in Å of the reacting groups and the atoms that hold them, with the vacuum along +z. The slab is periodic in its plane, so two bonded atoms may be printed a cell apart. The minima and saddles are r²SCAN+rVV10's.", "the path's start": "Si7 8.74 3.75 15.23; Si11 9.05 8.11 14.36; Si12 11.26 7.93 15.02; Sb23 8.00 5.84 13.75; Si24 11.77 6.00 13.64; Si27 8.04 10.08 13.63; Si38 5.77 5.94 12.32; Si39 9.99 5.92 12.08; Si43 9.91 9.91 12.13; Si59 9.91 7.93 10.85", "saddle 1": "Si7 9.09 3.98 14.10; Si11 9.15 8.14 14.11; Si12 11.29 7.94 14.97; Sb23 7.60 6.07 14.23; Si24 11.86 6.00 13.65; Si27 8.06 10.11 13.62; Si38 5.78 5.96 12.33; Si39 10.02 5.82 12.22; Si43 9.92 9.94 12.11; Si59 9.85 7.88 10.95", "saddle 2": "Si7 8.79 4.09 14.68; Si11 9.75 7.10 13.06; Si12 11.15 7.83 14.83; Sb23 7.54 7.04 14.32; Si24 12.04 5.88 13.82; Si27 7.87 9.73 13.56; Si38 5.85 6.10 12.43; Si39 10.01 4.83 12.79; Si43 9.87 10.07 12.20; Si59 9.86 8.07 10.93", "saddle 3": "Si7 8.72 3.98 14.82; Si11 9.88 7.01 12.80; Si12 11.01 7.83 14.79; Sb23 7.92 7.44 14.39; Si24 11.90 5.82 13.82; Si27 7.97 9.96 13.52; Si38 5.92 6.11 12.48; Si39 9.78 4.72 12.85; Si43 9.85 10.03 12.08; Si59 9.91 8.10 10.78", "saddle 4": "Si7 8.74 4.01 14.81; Si11 9.07 6.94 12.78; Si12 10.97 7.87 14.37; Sb23 8.48 7.94 15.06; Si24 11.91 5.79 13.78; Si27 8.07 10.12 13.61; Si38 5.97 6.01 12.34; Si39 9.86 4.80 12.86; Si43 9.85 10.07 12.07; Si59 9.81 8.09 10.88", "saddle 5": "Si7 8.73 4.25 14.46; Si11 8.29 6.42 13.09; Si12 11.20 8.00 14.75; Sb23 8.60 7.98 15.11; Si24 11.99 5.99 13.77; Si27 8.08 10.10 13.63; Si38 6.01 6.01 12.30; Si39 10.17 5.11 12.58; Si43 9.85 9.91 12.11; Si59 9.69 7.86 11.03", "the path's end": "Si7 8.75 3.96 14.62; Si11 8.03 5.94 13.59; Si12 11.13 7.92 14.77; Sb23 8.51 7.94 15.23; Si24 11.78 5.96 13.61; Si27 8.06 9.97 13.61; Si38 5.93 5.94 12.40; Si39 9.90 5.96 12.14; Si43 9.87 9.88 12.11; Si59 9.91 7.92 10.83"}, "notes_on_the_results": {"doubts": ["In at least one state a bare dimer is flat, with opposed spins, where the clean face's are buckled. ", "The program warned of the electronic state or energy of intermediate 1 (unconfirmed state).", "The program warned of the electronic state or energy of intermediate 4 (changed order).", "The program warned of the electronic state or energy of intermediate 5 (changed order).", "The program warned of the electronic state or energy of saddle 4 (changed order).", "The program warned of the electronic state or energy of the path's end (changed order)."]}, "run_times": ["r²SCAN+rVV10 relaxation in our DFT code, with the learned potential PET-MAD choosing the steps, 5 runs (144 atoms): 326 to 1,302 s each on 16 vCPUs (AMD EPYC).", "r²SCAN+rVV10 single point in our DFT code, with a search for lower electronic states, 18 runs (144 atoms): 267 to 717 s each on 16 vCPUs (AMD EPYC, Intel Xeon).", "search for the step's paths with the learned potential PET-MAD and D3(BJ) (144 atoms): 2,898 s on 16 vCPUs (Intel Xeon).", "r²SCAN+rVV10 search for saddles and their ends in our DFT code, with the learned potential PET-MAD choosing the steps (144 atoms): 13,337 s on 16 vCPUs (AMD EPYC).", "rev-vdW-DF2 single point in our DFT code, with a search for lower electronic states (144 atoms): 272 s on 16 vCPUs (AMD EPYC).", "RPBE single point in our DFT code, with a search for lower electronic states (144 atoms): 218 s on 16 vCPUs (AMD EPYC).", "HSE06-D3(BJ) single point in our DFT code, with a search for lower electronic states (144 atoms): 24 s on one H200.", "rev-vdW-DF2 single points on 6 structures in our DFT code, with a search for lower electronic states (144 atoms): 2,541 s on 16 vCPUs (Intel Xeon).", "RPBE single points on 6 structures in our DFT code, with a search for lower electronic states (144 atoms): 1,526 s on 16 vCPUs (AMD EPYC).", "HSE06-D3(BJ) single points on 6 structures in our DFT code, with a search for lower electronic states (144 atoms): 179 s on one H200.", "r²SCAN+rVV10 force constants by finite differences in our DFT code, 7 runs (144 atoms): 1,262 to 3,964 s each on 16 vCPUs (AMD EPYC)."]}